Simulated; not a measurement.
{"formula": "La3Sc4Ga4", "space_group": "Immm", "property": "magnetic ordering temperature, exchange couplings and magnons", "method": {"name": "r²SCAN linear response, with a classical Monte Carlo", "program": "The DFT code and UppASD 6.0.2"}, "notes": ["The spins are turned slightly, with all the electrons free to relax, and the energy is mapped on E = −Σ J e·e over pairs of unit vectors, so a positive J favours parallel spins.", "The Curie–Weiss temperature is much rougher than an ordering temperature, and can have the wrong sign where couplings compete.", "A coupling's neighbours are the number of such pairs that an atom of its first site has, on average.", "An element's sites are numbered as they come in the structure.", "The remaining notes are on the crystal's structure and ground state.", "r²SCAN can give a metal moments that are too large, or that the real one lacks, and can choose the wrong order."], "caution": "Some of these results are doubtful; see the notes after them.", "structure": {"cell": {"a": 4.654, "b": 7.595, "c": 15.706}, "sites": [["La", "2a", 0, 0, 0], ["La", "4j", 0.5, 0, 0.387], ["Sc", "8l", 0, 0.2964, 0.3265], ["Ga", "4h", 0, 0.184, 0.5], ["Ga", "4i", 0, 0, 0.2129]], "relaxed_in": "r²SCAN", "starting_structure": "a calculated one from the Alexandria database"}, "values": {"curie_temperature_K": 118, "mean_field_temperature_K": 199, "curie_weiss_temperature_K": 199, "model_keeps_the_order": true, "magnon_bandwidth_meV": 308, "mean_spins_with_what_they_induce_μB": {"Sc": 0.56}, "chief_couplings": [{"pair": "Sc–Sc", "distance_Å": 3.09, "neighbours": 1, "J_meV": 22.2}, {"pair": "Sc–Sc", "distance_Å": 3.42, "neighbours": 2, "J_meV": 6.5}, {"pair": "Sc–Sc", "distance_Å": 4.5, "neighbours": 1, "J_meV": 1.8}, {"pair": "Sc–Sc", "distance_Å": 4.65, "neighbours": 2, "J_meV": 0.6}, {"pair": "Sc–Sc", "distance_Å": 5.06, "neighbours": 4, "J_meV": 1.4}, {"pair": "Sc–Sc", "distance_Å": 5.59, "neighbours": 2, "J_meV": 2.6}, {"pair": "Sc–Sc", "distance_Å": 6.27, "neighbours": 1, "J_meV": 1.2}]}, "ground_state": {"method": "r²SCAN", "program": "dft", "energy_above_hull_meV_per_atom": 48, "magnetic_order": "ferromagnetic", "kind_of_order_is_decided_in_this_method": false}, "notes_on_the_results": {"notes": ["In this calculation it is a metal. The moments on La1 (0.30 μB) and La2 (0.12 μB) count as induced, and not as spins. Induced moments are by Hirshfeld's partitioning.", "All of one atom's couplings add up to: Sc +51.4 meV. The model fades them out between 12 and 24 Å, and each sum is of the faded ones, though the chief couplings are given whole.", "In the model this order is stable against every small turn, so no spiral, canting or other order lies lower.", "Moments this small change their size as they turn, which the model leaves out, so the temperatures may be wrong by a factor of two or more.", "The magnons are from linear spin-wave theory without anisotropy, and the stiffness D of ħω = Dq² is 269 meV Å², the geometric mean of three principal values that run from 240 to 300. That is an exchange stiffness A of 0.87 pJ/m. But the long waves depend too much on distant couplings for that to be given as a value. The higher magnons would be broadened by the electrons' spin flips. The model holds these small moments at a fixed size, so its magnons may be far off.", "The response is on a k-mesh of 384 points, with a smearing of 0.1 eV.", "A metal's distant couplings converge slowly. In our test on 142 metals of up to 16 atoms, by the force theorem, a k-mesh 1.5 times as fine, with the couplings faded out by 36 Å, changed the mean-field temperature by a median 1%. It changed those stiffnesses and magnon speeds that we would give as values by a median 3%, and one in ten by over 14%, and it reversed the order's stability against small turns in 9 of the metals.", "The remaining notes are on the crystal's structure and ground state.", "The magnetic order is undecided, since the lowest states are too close to rank with confidence."]}, "run_times": {"this_property": ["r²SCAN single point (11 atoms, 72 k-points, spin-polarised, light settings): 17 s on 4 vCPUs (Intel Xeon).", "r²SCAN single point with exchange couplings (11 atoms, 384 k-points, spin-polarised): 17 min on 16 vCPUs (Intel Xeon).", "UppASD, classical Heisenberg Monte Carlo temperature scan with the model's ground state and spin waves (4 spins and 1,664 couplings per cell, supercells of some thousands of spins): 7.4 min on 2 vCPUs (AMD EPYC).", "Together these used 4.7 vCPU-hours."]}}